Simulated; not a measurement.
{"series": "ZrO2 with n Ga on cation sites and n F on anion sites, in a cell of 32 formula units, stress-free", "what_changes": "the number n", "about": "These values are gathered from the members' own records, and the series may have further members that aren't given here. A pair of members is compared in the methods that have both. The methods disagree on it if two put it in opposite orders, each by more than any stated margin, and it's otherwise too close to tell if one is within that margin. Signs are counted likewise. A percentage is null where the mean size is within the margin. Agreement between methods doesn't show that they're right.", "quantities": [{"quantity": "the monoclinic (P2₁/c) phase's energy over the polar phase's, in meV per formula unit", "methods_and_checks": ["DFT, from structures that the learned potential PET-MAD proposed. Each semilocal functional has its own relaxations, and any other method is a single point on those of r²SCAN+rVV10. The nearest checks against measurements follow, for r²SCAN+rVV10. The tetragonal phase's energy over the monoclinic's at 0 K, against the heats of that change in hot HfO2 and ZrO2: 28% too high on 2 values (mark 30%); the change is 98% off. This missed our marks. Whether the dopants with which one lab found a high remanent polarisation (Y, La, Sr, Ba, Nd, Sm and Er) favour polar over monoclinic HfO2, at 6.25%, more than those with a low one (Al, Ga, In, Mg, Co and Ni): 42 of 42 pairs go the right way. This met our marks. The order within either group wasn't tested. Which way HfO2's phases move with more Y, Sr, Ba, Mg or Ce, against experiment: 5 of 6 go the right way. This met our marks. The wrong one is Mg's."], "members": [{"member": "n = 0 (Zr32O64)", "r²SCAN+rVV10": -34.2, "r²SCAN": -50.4, "PBEsol": -52.7, "LDA": -39.5, "HSE06": -62.7, "RPA@r²SCAN": -39.3}, {"member": "n = 1 (Zr31GaO63F)", "r²SCAN+rVV10": -32.4, "r²SCAN": -48.8, "PBEsol": -50.4, "LDA": -36.6, "HSE06": -61.3}, {"member": "n = 2 (Zr30Ga2O62F2)", "r²SCAN+rVV10": -25.5, "r²SCAN": -41.5, "PBEsol": -43.0, "LDA": -28.8, "HSE06": -55.2}, {"member": "n = 4 (Zr28Ga4O60F4)", "r²SCAN+rVV10": -25.4, "r²SCAN": -37.9, "PBEsol": -41.7, "LDA": -31.4, "HSE06": -51.1}], "agreement": {"margin": 2.0, "all methods": {"on_each_member's_sign": {"agree": 4, "disagree": 0}, "on_each_pair's_order": {"agree": 4, "disagree": 1, "too_close_to_tell": 1}}, "r²SCAN against r²SCAN+rVV10": {"on_each_member's_sign": {"agree": 4, "disagree": 0}, "on_each_pair's_order": {"agree": 4, "disagree": 0, "too_close_to_tell": 2}, "mean_difference": -15.3, "mean_absolute_difference_as_percent_of_the_mean_size": 52.0, "mean_absolute_difference_in_changes_between_members_as_percent_of_their_mean_size": 35.7}, "PBEsol against r²SCAN+rVV10": {"on_each_member's_sign": {"agree": 4, "disagree": 0}, "on_each_pair's_order": {"agree": 4, "disagree": 0, "too_close_to_tell": 2}, "mean_difference": -17.6, "mean_absolute_difference_as_percent_of_the_mean_size": 59.8, "mean_absolute_difference_in_changes_between_members_as_percent_of_their_mean_size": 21.3}, "LDA against r²SCAN+rVV10": {"on_each_member's_sign": {"agree": 4, "disagree": 0}, "on_each_pair's_order": {"agree": 4, "disagree": 0, "too_close_to_tell": 2}, "mean_difference": -4.7, "mean_absolute_difference_as_percent_of_the_mean_size": 16.0, "mean_absolute_difference_in_changes_between_members_as_percent_of_their_mean_size": 27.6}, "HSE06 against r²SCAN+rVV10": {"on_each_member's_sign": {"agree": 4, "disagree": 0}, "on_each_pair's_order": {"agree": 4, "disagree": 0, "too_close_to_tell": 2}, "mean_difference": -28.2, "mean_absolute_difference_as_percent_of_the_mean_size": 96.0, "mean_absolute_difference_in_changes_between_members_as_percent_of_their_mean_size": 37.2}}}, {"quantity": "the tetragonal (P4₂/nmc) phase's energy over the polar phase's, in meV per formula unit", "methods_and_checks": ["DFT, from structures that the learned potential PET-MAD proposed. Each semilocal functional has its own relaxations, and any other method is a single point on those of r²SCAN+rVV10. The nearest checks against measurements follow, for r²SCAN+rVV10. The tetragonal phase's energy over the monoclinic's at 0 K, against the heats of that change in hot HfO2 and ZrO2: 28% too high on 2 values (mark 30%); the change is 98% off. This missed our marks. Whether the dopants with which one lab found a high remanent polarisation (Y, La, Sr, Ba, Nd, Sm and Er) favour polar over monoclinic HfO2, at 6.25%, more than those with a low one (Al, Ga, In, Mg, Co and Ni): 42 of 42 pairs go the right way. This met our marks. The order within either group wasn't tested. Which way HfO2's phases move with more Y, Sr, Ba, Mg or Ce, against experiment: 5 of 6 go the right way. This met our marks. The wrong one is Mg's."], "members": [{"member": "n = 0 (Zr32O64)", "r²SCAN+rVV10": 26.8, "r²SCAN": 30.4, "PBEsol": 26.0, "LDA": 10.1, "HSE06": 31.7, "RPA@r²SCAN": 24.3}, {"member": "n = 1 (Zr31GaO63F)", "r²SCAN+rVV10": 15.5, "r²SCAN": 18.7, "PBEsol": 16.6, "LDA": 1.2, "HSE06": 21.5}, {"member": "n = 2 (Zr30Ga2O62F2)", "r²SCAN+rVV10": 5.3, "r²SCAN": 7.4, "PBEsol": 7.3, "LDA": -6.7, "HSE06": 11.4}, {"member": "n = 4 (Zr28Ga4O60F4)", "r²SCAN+rVV10": -11.5, "r²SCAN": -8.9, "PBEsol": -9.6, "LDA": -19.5, "HSE06": -6.5}], "agreement": {"margin": 2.0, "all methods": {"on_each_member's_sign": {"agree": 2, "disagree": 1, "too_close_to_tell": 1}, "on_each_pair's_order": {"agree": 6, "disagree": 0}}, "r²SCAN against r²SCAN+rVV10": {"on_each_member's_sign": {"agree": 4, "disagree": 0}, "on_each_pair's_order": {"agree": 6, "disagree": 0}, "mean_difference": 2.87, "mean_absolute_difference_as_percent_of_the_mean_size": 19.5, "mean_absolute_difference_in_changes_between_members_as_percent_of_their_mean_size": 4.1}, "PBEsol against r²SCAN+rVV10": {"on_each_member's_sign": {"agree": 4, "disagree": 0}, "on_each_pair's_order": {"agree": 6, "disagree": 0}, "mean_difference": 1.05, "mean_absolute_difference_as_percent_of_the_mean_size": 9.8, "mean_absolute_difference_in_changes_between_members_as_percent_of_their_mean_size": 7.4}, "LDA against r²SCAN+rVV10": {"on_each_member's_sign": {"agree": 2, "disagree": 1, "too_close_to_tell": 1}, "on_each_pair's_order": {"agree": 6, "disagree": 0}, "mean_difference": -12.8, "mean_absolute_difference_as_percent_of_the_mean_size": 86.3, "mean_absolute_difference_in_changes_between_members_as_percent_of_their_mean_size": 22.7}, "HSE06 against r²SCAN+rVV10": {"on_each_member's_sign": {"agree": 4, "disagree": 0}, "on_each_pair's_order": {"agree": 6, "disagree": 0}, "mean_difference": 5.5, "mean_absolute_difference_as_percent_of_the_mean_size": 37.2, "mean_absolute_difference_in_changes_between_members_as_percent_of_their_mean_size": 3.7}}}, {"quantity": "the polar phase's gap, in eV", "methods_and_checks": ["DFT, from structures that the learned potential PET-MAD proposed. Each semilocal functional has its own relaxations, and any other method is a single point on those of r²SCAN+rVV10. The gap counts a defect's level. The nearest checks against measurements follow. The HSE06 gap, against a film of Hf0.5Zr0.5O2: 6% too high on 1 value (mark 10%). This met our marks."], "members": [{"member": "n = 0 (Zr32O64)", "r²SCAN+rVV10": 4.4, "r²SCAN": 4.4, "PBEsol": 3.87, "LDA": 3.9, "HSE06": 5.52, "G₀W₀@r²SCAN": 5.76}, {"member": "n = 1 (Zr31GaO63F)", "r²SCAN+rVV10": 4.44, "r²SCAN": 4.44, "PBEsol": 3.9, "LDA": 3.92, "HSE06": 5.56}, {"member": "n = 2 (Zr30Ga2O62F2)", "r²SCAN+rVV10": 4.45, "r²SCAN": 4.46, "PBEsol": 3.91, "LDA": 3.91, "HSE06": 5.58}, {"member": "n = 4 (Zr28Ga4O60F4)", "r²SCAN+rVV10": 4.43, "r²SCAN": 4.47, "PBEsol": 3.88, "LDA": 3.86, "HSE06": 5.55}], "agreement": {"margin": 0.03, "all methods": {"on_each_member's_sign": {"agree": 4, "disagree": 0}, "on_each_pair's_order": {"agree": 0, "disagree": 1, "too_close_to_tell": 5}}, "r²SCAN against r²SCAN+rVV10": {"on_each_member's_sign": {"agree": 4, "disagree": 0}, "on_each_pair's_order": {"agree": 2, "disagree": 0, "too_close_to_tell": 4}, "mean_difference": 0.0125, "mean_absolute_difference_as_percent_of_the_mean_size": 0.3, "mean_absolute_difference_in_changes_between_members_as_percent_of_their_mean_size": null}, "PBEsol against r²SCAN+rVV10": {"on_each_member's_sign": {"agree": 4, "disagree": 0}, "on_each_pair's_order": {"agree": 1, "disagree": 0, "too_close_to_tell": 5}, "mean_difference": -0.54, "mean_absolute_difference_as_percent_of_the_mean_size": 12.2, "mean_absolute_difference_in_changes_between_members_as_percent_of_their_mean_size": null}, "LDA against r²SCAN+rVV10": {"on_each_member's_sign": {"agree": 4, "disagree": 0}, "on_each_pair's_order": {"agree": 0, "disagree": 0, "too_close_to_tell": 6}, "mean_difference": -0.533, "mean_absolute_difference_as_percent_of_the_mean_size": 12.0, "mean_absolute_difference_in_changes_between_members_as_percent_of_their_mean_size": null}, "HSE06 against r²SCAN+rVV10": {"on_each_member's_sign": {"agree": 4, "disagree": 0}, "on_each_pair's_order": {"agree": 2, "disagree": 0, "too_close_to_tell": 4}, "mean_difference": 1.12, "mean_absolute_difference_as_percent_of_the_mean_size": 25.3, "mean_absolute_difference_in_changes_between_members_as_percent_of_their_mean_size": null}}}, {"quantity": "the barrier to uniform reversal by the tetragonal structure, in meV per formula unit", "methods_and_checks": ["DFT, from structures that the learned potential PET-MAD proposed. Each semilocal functional has its own relaxations, and any other method is a single point on those of r²SCAN+rVV10. A barrier is its top over the starting state, so it leaves out the larger climb from any lower structure on the way. Barriers have no measured values. The nearest checks against measurements follow, for r²SCAN+rVV10. The steepest slope of a uniform reversal's energy against its polarisation, on the route where it's least, against the coercive fields along c of (111) HfO2 films with Ce, Y or Zr: 7.7 times as large on 5 values (mark 50%). This missed our marks. Films switch by nuclei and moving walls."], "members": [{"member": "n = 0 (Zr32O64)", "r²SCAN+rVV10": 42.2, "r²SCAN": 40.8, "PBEsol": 41.5, "LDA": 39.0, "HSE06": 41.1, "RPA@r²SCAN": 45.6}, {"member": "n = 1 (Zr31GaO63F)", "r²SCAN+rVV10": 36.1, "r²SCAN": 34.4, "PBEsol": 36.3, "LDA": 35.2, "HSE06": 35.0}, {"member": "n = 2 (Zr30Ga2O62F2)", "r²SCAN+rVV10": 36.7, "r²SCAN": 34.6, "PBEsol": 36.8, "LDA": 37.5, "HSE06": 36.0}, {"member": "n = 4 (Zr28Ga4O60F4)", "note": "Its own record lists a doubt. In r²SCAN, the reversed state of the route by the tetragonal structure relaxed to a structure nearer to the tetragonal phase.", "r²SCAN+rVV10": 39.0, "PBEsol": 37.8, "LDA": 39.9, "HSE06": 38.6}], "agreement": {"margin": 2.0, "all methods": {"on_each_member's_sign": {"agree": 4, "disagree": 0}, "on_each_pair's_order": {"agree": 1, "disagree": 0, "too_close_to_tell": 5}}, "PBEsol against r²SCAN+rVV10": {"on_each_member's_sign": {"agree": 4, "disagree": 0}, "on_each_pair's_order": {"agree": 3, "disagree": 0, "too_close_to_tell": 3}, "mean_difference": -0.4, "mean_absolute_difference_as_percent_of_the_mean_size": 1.4, "mean_absolute_difference_in_changes_between_members_as_percent_of_their_mean_size": 24.3}, "LDA against r²SCAN+rVV10": {"on_each_member's_sign": {"agree": 4, "disagree": 0}, "on_each_pair's_order": {"agree": 3, "disagree": 0, "too_close_to_tell": 3}, "mean_difference": -0.6, "mean_absolute_difference_as_percent_of_the_mean_size": 3.8, "mean_absolute_difference_in_changes_between_members_as_percent_of_their_mean_size": 68.0}, "HSE06 against r²SCAN+rVV10": {"on_each_member's_sign": {"agree": 4, "disagree": 0}, "on_each_pair's_order": {"agree": 5, "disagree": 0, "too_close_to_tell": 1}, "mean_difference": -0.825, "mean_absolute_difference_as_percent_of_the_mean_size": 2.1, "mean_absolute_difference_in_changes_between_members_as_percent_of_their_mean_size": 12.1}, "r²SCAN against r²SCAN+rVV10": {"on_each_member's_sign": {"agree": 3, "disagree": 0}, "on_each_pair's_order": {"agree": 2, "disagree": 0, "too_close_to_tell": 1}, "mean_difference": -1.73, "mean_absolute_difference_as_percent_of_the_mean_size": 4.5, "mean_absolute_difference_in_changes_between_members_as_percent_of_their_mean_size": 11.5}}}, {"quantity": "the barrier to uniform reversal across the cation planes, in meV per formula unit", "methods_and_checks": ["DFT, from structures that the learned potential PET-MAD proposed. Each semilocal functional has its own relaxations, and any other method is a single point on those of r²SCAN+rVV10. A barrier is its top over the starting state, so it leaves out the larger climb from any lower structure on the way. Barriers have no measured values. The nearest checks against measurements follow, for r²SCAN+rVV10. The steepest slope of a uniform reversal's energy against its polarisation, on the route where it's least, against the coercive fields along c of (111) HfO2 films with Ce, Y or Zr: 7.7 times as large on 5 values (mark 50%). This missed our marks. Films switch by nuclei and moving walls."], "members": [{"member": "n = 0 (Zr32O64)", "r²SCAN+rVV10": 129.1, "r²SCAN": 142.4, "PBEsol": 134.8, "LDA": 130.7, "HSE06": 163.8, "RPA@r²SCAN": 144.0}, {"member": "n = 1 (Zr31GaO63F)", "r²SCAN+rVV10": 121.7, "r²SCAN": 135.2, "PBEsol": 127.2, "LDA": 123.4, "HSE06": 155.8}, {"member": "n = 2 (Zr30Ga2O62F2)", "r²SCAN+rVV10": 117.4, "r²SCAN": 131.4, "PBEsol": 121.8, "LDA": 117.6, "HSE06": 151.4}, {"member": "n = 4 (Zr28Ga4O60F4)", "r²SCAN+rVV10": 133.1, "r²SCAN": 148.8, "PBEsol": 133.6, "LDA": 126.6, "HSE06": 168.7}], "agreement": {"margin": 2.0, "all methods": {"on_each_member's_sign": {"agree": 4, "disagree": 0}, "on_each_pair's_order": {"agree": 5, "disagree": 1}}, "r²SCAN against r²SCAN+rVV10": {"on_each_member's_sign": {"agree": 4, "disagree": 0}, "on_each_pair's_order": {"agree": 6, "disagree": 0}, "mean_difference": 14.1, "mean_absolute_difference_as_percent_of_the_mean_size": 11.3, "mean_absolute_difference_in_changes_between_members_as_percent_of_their_mean_size": 14.1}, "PBEsol against r²SCAN+rVV10": {"on_each_member's_sign": {"agree": 4, "disagree": 0}, "on_each_pair's_order": {"agree": 5, "disagree": 0, "too_close_to_tell": 1}, "mean_difference": 4.03, "mean_absolute_difference_as_percent_of_the_mean_size": 3.2, "mean_absolute_difference_in_changes_between_members_as_percent_of_their_mean_size": 30.6}, "LDA against r²SCAN+rVV10": {"on_each_member's_sign": {"agree": 4, "disagree": 0}, "on_each_pair's_order": {"agree": 5, "disagree": 1}, "mean_difference": -0.75, "mean_absolute_difference_as_percent_of_the_mean_size": 2.0, "mean_absolute_difference_in_changes_between_members_as_percent_of_their_mean_size": 47.7}, "HSE06 against r²SCAN+rVV10": {"on_each_member's_sign": {"agree": 4, "disagree": 0}, "on_each_pair's_order": {"agree": 6, "disagree": 0}, "mean_difference": 34.6, "mean_absolute_difference_as_percent_of_the_mean_size": 27.6, "mean_absolute_difference_in_changes_between_members_as_percent_of_their_mean_size": 9.9}}}, {"quantity": "the barrier on the lowest free path found, in meV per formula unit", "methods_and_checks": ["DFT, from structures that the learned potential PET-MAD proposed. Each semilocal functional has its own relaxations, and any other method is a single point on those of r²SCAN+rVV10. A barrier is its top over the starting state, so it leaves out the larger climb from any lower structure on the way. On a free path the rows of atoms needn't reverse in step, so its barrier depends on the cell's size. The main method is r²SCAN+rVV10. The other methods have only the saddle that is highest in the main one. Barriers have no measured values. The nearest checks against measurements follow, for r²SCAN+rVV10. The steepest slope of a uniform reversal's energy against its polarisation, on the route where it's least, against the coercive fields along c of (111) HfO2 films with Ce, Y or Zr: 7.7 times as large on 5 values (mark 50%). This missed our marks. Films switch by nuclei and moving walls."], "members": [{"member": "n = 0 (Zr32O64)", "note": "Its rows are in step at its top.", "r²SCAN+rVV10": 42.2, "r²SCAN": 40.8, "PBEsol": 41.6, "LDA": 38.3, "HSE06": 40.9}, {"member": "n = 1 (Zr31GaO63F)", "r²SCAN+rVV10": 33.3, "r²SCAN": 32.1, "PBEsol": 33.5, "LDA": 30.7, "HSE06": 32.7}, {"member": "n = 2 (Zr30Ga2O62F2)", "note": "Its rows are in step at its top.", "r²SCAN+rVV10": 33.8, "r²SCAN": 31.6, "PBEsol": 33.3, "LDA": 34.1, "HSE06": 32.1}, {"member": "n = 4 (Zr28Ga4O60F4)", "note": "Its rows are in step at its top. Not every route had a reversed state to search towards.", "r²SCAN+rVV10": 38.6, "r²SCAN": 36.9, "PBEsol": 37.1, "LDA": 39.6, "HSE06": 38.1}], "agreement": {"margin": 2.0, "all methods": {"on_each_member's_sign": {"agree": 4, "disagree": 0}, "on_each_pair's_order": {"agree": 4, "disagree": 0, "too_close_to_tell": 2}}, "r²SCAN against r²SCAN+rVV10": {"on_each_member's_sign": {"agree": 4, "disagree": 0}, "on_each_pair's_order": {"agree": 5, "disagree": 0, "too_close_to_tell": 1}, "mean_difference": -1.62, "mean_absolute_difference_as_percent_of_the_mean_size": 4.4, "mean_absolute_difference_in_changes_between_members_as_percent_of_their_mean_size": 10.5}, "PBEsol against r²SCAN+rVV10": {"on_each_member's_sign": {"agree": 4, "disagree": 0}, "on_each_pair's_order": {"agree": 5, "disagree": 0, "too_close_to_tell": 1}, "mean_difference": -0.6, "mean_absolute_difference_as_percent_of_the_mean_size": 1.9, "mean_absolute_difference_in_changes_between_members_as_percent_of_their_mean_size": 16.5}, "LDA against r²SCAN+rVV10": {"on_each_member's_sign": {"agree": 4, "disagree": 0}, "on_each_pair's_order": {"agree": 4, "disagree": 0, "too_close_to_tell": 2}, "mean_difference": -1.3, "mean_absolute_difference_as_percent_of_the_mean_size": 5.3, "mean_absolute_difference_in_changes_between_members_as_percent_of_their_mean_size": 55.9}, "HSE06 against r²SCAN+rVV10": {"on_each_member's_sign": {"agree": 4, "disagree": 0}, "on_each_pair's_order": {"agree": 5, "disagree": 0, "too_close_to_tell": 1}, "mean_difference": -1.02, "mean_absolute_difference_as_percent_of_the_mean_size": 2.8, "mean_absolute_difference_in_changes_between_members_as_percent_of_their_mean_size": 13.7}}}, {"quantity": "the polarisation that reverses by the tetragonal structure, in μC/cm²", "methods_and_checks": ["DFT, from structures that the learned potential PET-MAD proposed. Each semilocal functional has its own relaxations, and any other method is a single point on those of r²SCAN+rVV10. The nearest checks against measurements follow, for r²SCAN+rVV10. The polarisation by the tetragonal route, against spontaneous ones inferred from Y-doped HfO2 films: 12% off on 3 values (mark 20%). This met our marks. That polarisation, against √3 times the remanent one of (111) HfO2 films with Ce, Y or Zr: 2.1 times as large on 5 values (mark 20%); the changes are 46% off; 2 of 2 go the right way. This missed our marks. A remanent value counts only the part of a film that is polar and switches."], "members": [{"member": "n = 0 (Zr32O64)", "r²SCAN+rVV10": 53.7, "r²SCAN": 51.7, "PBEsol": 54.5, "LDA": 56.4}, {"member": "n = 1 (Zr31GaO63F)", "r²SCAN+rVV10": 49.8, "r²SCAN": 47.6, "PBEsol": 50.7, "LDA": 52.9}, {"member": "n = 2 (Zr30Ga2O62F2)", "r²SCAN+rVV10": 44.9, "r²SCAN": 42.4, "PBEsol": 46.0, "LDA": 48.5}, {"member": "n = 4 (Zr28Ga4O60F4)", "note": "Its own record lists a doubt. In r²SCAN, the reversed state of the route by the tetragonal structure relaxed to a structure nearer to the tetragonal phase.", "r²SCAN+rVV10": 36.0, "PBEsol": 37.8, "LDA": 40.3}], "agreement": {"margin": 0.3, "all methods": {"on_each_member's_sign": {"agree": 4, "disagree": 0}, "on_each_pair's_order": {"agree": 6, "disagree": 0}}, "PBEsol against r²SCAN+rVV10": {"on_each_member's_sign": {"agree": 4, "disagree": 0}, "on_each_pair's_order": {"agree": 6, "disagree": 0}, "mean_difference": 1.15, "mean_absolute_difference_as_percent_of_the_mean_size": 2.5, "mean_absolute_difference_in_changes_between_members_as_percent_of_their_mean_size": 5.5}, "LDA against r²SCAN+rVV10": {"on_each_member's_sign": {"agree": 4, "disagree": 0}, "on_each_pair's_order": {"agree": 6, "disagree": 0}, "mean_difference": 3.42, "mean_absolute_difference_as_percent_of_the_mean_size": 7.4, "mean_absolute_difference_in_changes_between_members_as_percent_of_their_mean_size": 9.1}, "r²SCAN against r²SCAN+rVV10": {"on_each_member's_sign": {"agree": 3, "disagree": 0}, "on_each_pair's_order": {"agree": 3, "disagree": 0}, "mean_difference": -2.23, "mean_absolute_difference_as_percent_of_the_mean_size": 4.5, "mean_absolute_difference_in_changes_between_members_as_percent_of_their_mean_size": 5.7}}}, {"quantity": "the polarisation that reverses across the cation planes, in μC/cm²", "methods_and_checks": ["DFT, from structures that the learned potential PET-MAD proposed. Each semilocal functional has its own relaxations, and any other method is a single point on those of r²SCAN+rVV10. The nearest checks against measurements follow, for r²SCAN+rVV10. The polarisation by the tetragonal route, against spontaneous ones inferred from Y-doped HfO2 films: 12% off on 3 values (mark 20%). This met our marks. That polarisation, against √3 times the remanent one of (111) HfO2 films with Ce, Y or Zr: 2.1 times as large on 5 values (mark 20%); the changes are 46% off; 2 of 2 go the right way. This missed our marks. A remanent value counts only the part of a film that is polar and switches."], "members": [{"member": "n = 0 (Zr32O64)", "r²SCAN+rVV10": 66.5, "r²SCAN": 67.8, "PBEsol": 66.2, "LDA": 66.1}, {"member": "n = 1 (Zr31GaO63F)", "r²SCAN+rVV10": 68.3, "r²SCAN": 69.9, "PBEsol": 68.0, "LDA": 67.6}, {"member": "n = 2 (Zr30Ga2O62F2)", "r²SCAN+rVV10": 70.7, "r²SCAN": 72.4, "PBEsol": 70.1, "LDA": 69.7}, {"member": "n = 4 (Zr28Ga4O60F4)", "r²SCAN+rVV10": 75.8, "r²SCAN": 77.5, "PBEsol": 74.7, "LDA": 74.5}], "agreement": {"margin": 0.3, "all methods": {"on_each_member's_sign": {"agree": 4, "disagree": 0}, "on_each_pair's_order": {"agree": 6, "disagree": 0}}, "r²SCAN against r²SCAN+rVV10": {"on_each_member's_sign": {"agree": 4, "disagree": 0}, "on_each_pair's_order": {"agree": 6, "disagree": 0}, "mean_difference": 1.58, "mean_absolute_difference_as_percent_of_the_mean_size": 2.2, "mean_absolute_difference_in_changes_between_members_as_percent_of_their_mean_size": 4.3}, "PBEsol against r²SCAN+rVV10": {"on_each_member's_sign": {"agree": 4, "disagree": 0}, "on_each_pair's_order": {"agree": 6, "disagree": 0}, "mean_difference": -0.575, "mean_absolute_difference_as_percent_of_the_mean_size": 0.8, "mean_absolute_difference_in_changes_between_members_as_percent_of_their_mean_size": 8.9}, "LDA against r²SCAN+rVV10": {"on_each_member's_sign": {"agree": 4, "disagree": 0}, "on_each_pair's_order": {"agree": 6, "disagree": 0}, "mean_difference": -0.85, "mean_absolute_difference_as_percent_of_the_mean_size": 1.2, "mean_absolute_difference_in_changes_between_members_as_percent_of_their_mean_size": 9.9}}}]}